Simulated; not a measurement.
{"formula": "YNb3(PO4)6", "space_group": "R3", "property": "relaxed structure and formation energy", "method": {"name": "r²SCAN", "program": "dft", "known_error": "On oxides and halides in our tests, it missed measured formation enthalpies by 0.07 eV per atom and volumes by 1% on average. Its competing phases and elements may have used any of our builds. Put on one zero, their energies agreed within 0.13 meV per atom in nine of ten, but about one magnetic run in fifty ended in another state."}, "notes": ["A learned potential took the relaxation's first steps, and DFT finished it. No distortion of lower symmetry was looked for, except any that an order of spins or orbitals brings, so the crystal may be unstable against one.", "The hull is built from a list of measured and predicted phases of these elements, in the same method. Most of those were relaxed by a learned potential and then loosely by DFT, which in a few left the potential's cell as it was.", "In our tests the cohesive energies of 22 transition metals missed by 0.4 eV per atom on average, and a compound carries its elements' errors in proportion.", "A label such as Nb1 counts that element's sites, in the structure's order.", "Our list of phases has no other structure of this formula, so none was compared.", "In a wide-gap oxide of Ti, V, Nb, Ta, Mo or W, the gap in r²SCAN is typically 0 to 15% below the measured edge of absorption, by our tests."], "values": {"formation_energy_eV_per_atom": -2.721, "energy_above_hull_meV_per_atom": 0, "cohesive_energy_eV_per_atom": 6.01, "band_gap_eV": 3.51, "gap_is_direct": false, "least_direct_gap_eV": 3.53, "density_g_per_cm3": 3.13, "volume_Å3_per_atom": 14.65, "magnetic_order": "none", "dimensions_of_bonding": 3, "is_polar": true, "nearest_neighbours_Å": {"P–O": 1.49, "Nb–O": 1.94, "Y–O": 2.2}, "neighbours": {"Y": "6 O (3 at 2.20 and 3 at 2.23 Å) [YO₆ octahedron, angles 87 to 97°]", "Nb1, Nb2 and Nb3": "6 O at 1.94 to 2.01 Å [NbO₆ octahedron, angles 85 to 96°]", "P1 and P2": "4 O at 1.49 to 1.56 Å", "O1, O2, O3, O6, O7 and O8": "1 P at 1.53 to 1.56 Å and 1 Nb at 1.94 to 2.01 Å (P–O–Nb 149 to 160°)", "O4 and O5": "1 P at 1.49 Å and 1 Y at 2.20 to 2.23 Å"}, "lowest_mixture_of_other_formulas": [{"formula": "NbO(PO4)", "space_group": "P2_1/c", "share_of_atoms": 0.618, "formation_energy_eV_per_atom": -2.694, "structure_is_from": "the Materials Project"}, {"formula": "YP3O9", "space_group": "P2_1/m", "share_of_atoms": 0.382, "formation_energy_eV_per_atom": -2.734, "structure_is_from": "the Materials Project"}], "energy_above_that_mixture_meV_per_atom": -12}, "structure": {"cell": {"a": 8.778, "c": 22.392}, "sites": [["Y", "3a", 0, 0, -0.0001], ["Nb", "3a", 0, 0, 0.222], ["Nb", "3a", 0, 0, 0.5038], ["Nb", "3a", 0, 0, 0.7222], ["P", "9b", 0.0475, 0.3802, 0.7804], ["P", "9b", 0.0708, 0.6871, 0.2799], ["O", "9b", 0.0126, 0.1974, 0.4593], ["O", "9b", 0.0284, 0.8375, 0.2734], ["O", "9b", 0.0532, 0.2074, 0.7702], ["O", "9b", 0.055, 0.2235, 0.0607], ["O", "9b", 0.1546, 0.7287, 0.6171], ["O", "9b", 0.1587, 0.4705, 0.8367], ["O", "9b", 0.1749, 0.6983, 0.2236], ["O", "9b", 0.1905, 0.7279, 0.3352]], "relaxed_in": "r²SCAN", "before_relaxation": {"source": "a guess, made by putting other elements into another crystal's structure, and relaxing or resizing it with learned potentials", "space_group": "R3", "cell": {"a": 8.799, "c": 22.344}, "sites": [["Y", "3a", 0, 0, 0], ["Nb", "3a", 0, 0, 0.2222], ["Nb", "3a", 0, 0, 0.5033], ["Nb", "3a", 0, 0, 0.7225], ["P", "9b", 0.0473, 0.3795, 0.7805], ["P", "9b", 0.0714, 0.6878, 0.2796], ["O", "9b", 0.0131, 0.1979, 0.459], ["O", "9b", 0.0341, 0.8416, 0.2734], ["O", "9b", 0.0533, 0.2069, 0.7707], ["O", "9b", 0.0532, 0.2238, 0.0604], ["O", "9b", 0.1509, 0.7229, 0.6163], ["O", "9b", 0.1582, 0.4712, 0.8367], ["O", "9b", 0.1743, 0.6962, 0.2232], ["O", "9b", 0.1899, 0.7257, 0.3352]]}}, "notes_on_the_results": {"notes": ["Through its 6 O, Y shares corners with 6 P. Through its 6 O, each Nb shares corners with 6 P. Through its 4 O, each P shares corners with 1 Y and 3 Nb.", "The formation energy is relative to hcp Y (ferromagnetic in r²SCAN, unlike the real metal; the moments lower that metal by about 40 meV per Y atom), bcc Nb, black P (measured enthalpies usually start from red P or else from white P, which lies higher) and O₂ molecules.", "The relaxed crystal is itself among the listed phases, one built by analogy with a form of TiNb₃P₆O₂₄.", "No moments survive from a start with parallel spins.", "The band gap is indirect, from a point near k = (0.27, −0.2, 0.27) to the zone-boundary point k = (0, 0, 1.5). The least direct gap lies at a point near k = (0.29, −0.22, 0.41). Here k is in the reciprocal axes of the conventional cell."]}, "run_times": {"relaxation_and_ground_state": ["The learned potential PET-MAD, first guess at the structure, which DFT may not use (34 atoms): 26 s on 4 vCPUs (AMD EPYC).", "r²SCAN single point, 2 runs (34 atoms): 14 s (25 k-points, spin-polarised) and 18 s (98 k-points) on 16 vCPUs (AMD EPYC).", "r²SCAN relaxation (34 atoms, 25 k-points, 6 steps): 22 s on 16 vCPUs (AMD EPYC).", "r²SCAN single point with band energies, 3 runs (34 atoms, 25 k-points): from 12 s (bands at 15 k-points) to 27 s (bands at 43 k-points) on 16 vCPUs (AMD EPYC), summing to 65 s.", "Together these used 33 vCPU-minutes."]}}